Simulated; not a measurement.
{"formula": "LaMg2Ni9", "space_group": "R-3m", "property": "surface energy and work function", "of": {"face": "(1 0 -1 1)", "terminations": ["La, with Ni at 0.34 Å beneath it as cut", "Ni, with Mg at 0.26 Å beneath it as cut"]}, "method": {"name": "r²SCAN on a slab", "program": "dft", "known_error": "In our r²SCAN tests on four faces of Fe and Ni, work functions were 0.25 to 1.0 eV too low, and Fe's mean surface energy matched measurement; other magnets' are untested."}, "notes": ["The slab was started in the crystal's magnetic order, and no other was tried at the face.", "The surface stress is rough: in our test on one face of a metal, it went from 0.8 to 1.9 N/m with the mesh and the thickness.", "The moments are sizes, for each element's outermost atoms, however deep those lie. Each is within a sphere whose radius is about 0.4 of its atom's shortest bond, so a change in that bond at the face changes the value by that alone.", "The cut breaks 23.2 La–Ni (2.81 to 3.15 Å), 20.6 Mg–Ni (2.79 to 2.85 Å), 18.1 Ni–Ni (2.41 to 2.81 Å), 5.2 Mg–Mg (2.99 Å) and 2.6 La–Mg (3.41 Å) bonds per nm², for the two new faces together.", "The slab's two sides differ, so its energy and stress are their means, and any pair of numbers is in the order of the terminations.", "The slab is bare and stoichiometric. A learned potential (PET-OMat) chose its cut and starting positions, from which r²SCAN relaxed it, with its middle held. A reconstruction may have been missed, and no other thickness was tried."], "caution": "The crystal's structure or ground state is in some doubt; see the notes after the results.", "structure": {"cell": {"a": 4.866, "c": 23.522}, "sites": [["La", "3a", 0, 0, 0], ["Mg", "6c", 0, 0, 0.1451], ["Ni", "3b", 0, 0, 0.5], ["Ni", "6c", 0, 0, 0.3337], ["Ni", "18h", 0.1652, 0.8348, 0.248]], "relaxed_in": "r²SCAN", "starting_structure": "a measured one from the Crystallography Open Database", "slab": {"atoms": 36, "thickness_A": 12.4, "surface_cell": {"a": 4.87, "b": 8.33, "gamma": 107.0}}}, "values": {"mean_surface_energy_J_per_m2": 1.76, "work_function_eV": [2.71, 3.93], "mean_tensile_surface_stress_averaged_over_directions_N_per_m": 1.8, "outer_atoms_move_out_from_slab_middle_A": [{"La": -0.06}, {"Ni": -0.15}], "moment_within_spheres_of_topmost_atoms_μB": [{"Ni": 0.34}, {"Ni": 0.74}], "their_moment_within_spheres_in_the_crystal_μB": [{"Ni": 0.45}, {"Ni": 0.45}]}, "ground_state": {"method": "r²SCAN", "program": "dft", "energy_above_hull_meV_per_atom": 8, "magnetic_order": "ferromagnetic"}, "notes_on_the_results": {"notes": ["Another cut of this face gives 1.76 J/m².", "The remaining notes are on the crystal's structure and ground state.", "DFT often gives a metal weak moments that the real one lacks, so this one's may not be real."]}, "run_times": {"this_property": ["The learned potential PET-OMat, first guess at the structure, which DFT may not use (12 atoms): 11 s on 4 vCPUs (AMD EPYC).", "The learned potential PET-OMat, screening and relaxations of candidate slabs, 4 runs (at most 96 atoms): from 51 s (1 face) to 3.2 min (12 faces) on 16 vCPUs, summing to 6.3 min.", "r²SCAN relaxation in a fixed cell, 5 runs (spin-polarised, cell with vacuum): from 52 s (24 atoms, 64 k-points, 4 steps) to 9.6 min (72 atoms, 24 k-points, 6 steps) on 16 vCPUs (Intel Xeon), summing to 23 min.", "r²SCAN single point, 8 runs (spin-polarised): from 79 s (24 atoms, 144 k-points, cell with vacuum) to 13 min (72 atoms, 48 k-points, cell with vacuum) on 16 vCPUs, summing to 42 min.", "r²SCAN single point, 2 runs (12 atoms, spin-polarised): 3.6 min (1,344 k-points) and 4.2 min (1,296 k-points) on 4 vCPUs.", "Together these used 20 vCPU-hours.", "These runs were for 5 cuts of its faces together."]}}